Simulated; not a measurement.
{"formula": "Ti2Zn", "space_group": "I4/mmm", "property": "surface energy and work function", "of": {"face": "(1 0 3)", "termination": "Ti2Zn, with Ti2Zn at 2.29 Å beneath it as cut"}, "method": {"name": "r²SCAN on a slab", "program": "dft", "known_error": "In our r²SCAN tests, work functions were 0.2 eV too low on average and up to 0.7 (37 faces of 16 crystals), and five elements' mean surface energies within 21% of measurement; compounds' are untested."}, "notes": ["The surface stress is rough: in our test on one face of a metal, it went from 0.8 to 1.9 N/m with the mesh and the thickness.", "The cut breaks 23.8 Ti–Ti (2.81 to 3.45 Å), 19.0 Ti–Zn (2.75 Å) and 4.8 Zn–Zn (3.02 Å) bonds per nm², for the two new faces together.", "The slab is bare and stoichiometric. A learned potential (PET-OMat) chose its cut and starting positions, from which r²SCAN relaxed it. A reconstruction may have been missed, and no other thickness was tried."], "structure": {"cell": {"a": 3.023, "c": 10.554}, "sites": [["Ti", "4e", 0, 0, 0.3364], ["Zn", "2a", 0, 0, 0]], "relaxed_in": "r²SCAN", "starting_structure": "a calculated one from the Materials Project", "slab": {"atoms": 21, "thickness_A": 16.1, "surface_cell": {"a": 3.02, "b": 7.12, "gamma": 102.3}}}, "values": {"surface_energy_J_per_m2": 2.03, "work_function_eV": 4.41, "tensile_surface_stress_averaged_over_directions_N_per_m": 1.7, "outer_atoms_move_out_from_slab_middle_A": {"Ti": {"least": -0.13, "greatest": 0.02}, "Zn": 0.02}}, "ground_state": {"method": "r²SCAN", "program": "dft", "energy_above_hull_meV_per_atom": 0, "magnetic_order": "none"}, "run_times": {"this_property": ["The learned potential PET-OMat, first guess at the structure, which DFT may not use (3 atoms): 7 s on 4 vCPUs (AMD EPYC).", "The learned potential PET-OMat, screening and relaxations of candidate slabs, 3 runs (at most 112 atoms): from 32 s (1 face) to 93 s (13 faces) on 16 vCPUs (AMD EPYC), summing to 2.9 min.", "r²SCAN relaxation in a fixed cell (9 atoms, 144 k-points, cell with vacuum, 4 steps): 21 s on 4 vCPUs (AMD EPYC).", "r²SCAN relaxation in a fixed cell, 3 runs (cell with vacuum): from 29 s (18 atoms, 84 k-points, 4 steps) to 59 s (36 atoms, 48 k-points, 5 steps) on 16 vCPUs (AMD EPYC), summing to 2.0 min.", "r²SCAN single point, 5 runs: from 23 s (9 atoms, 324 k-points, cell with vacuum) to 58 s (3 atoms, 4,140 k-points) on 4 vCPUs (AMD EPYC), summing to 3.2 min.", "r²SCAN single point, 3 runs (cell with vacuum): from 36 s (18 atoms, 180 k-points) to 52 s (36 atoms, 90 k-points) on 16 vCPUs (AMD EPYC), summing to 2.2 min.", "Together these used 2.1 vCPU-hours.", "These runs were for 4 cuts of its faces together."]}}